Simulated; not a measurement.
{"formula": "Fr2UTe3O12", "space_group": "R-3m", "property": "electric field gradients and quadrupole couplings", "method": {"name": "r²SCAN", "program": "dft", "known_error": "In our tests on 74 crystals, none a known magnet or with a U, 83 quadrupole couplings lay typically 10% from the measured ones, but small ones can be far off, and in four salts with nearly degenerate d orbitals Fe's Mössbauer splittings were mostly 1.6 to 3 times too large."}, "notes": ["The gradients are for atoms at rest. Vzz is the tensor's principal value of largest size. A coupling is the size of eQVzz/h, for the isotope's tabulated quadrupole moment Q (Stone, IAEA, INDC(NDS)-0833, 2021). A site's number counts its element's sites in the structure's order.", "Spin–orbit coupling is left out, which can move the gradients at and beside U and Te. In our tests it moved some heavy elements' by next to nothing, and Bi's in Bi₂Se₃ by over half.", "We haven't compared a gradient at Fr with measurement, so the known error doesn't cover it.", "The gradients are those of the magnetic state, whose order, uneven filling of the orbitals or slight distortion can give a site a gradient or an asymmetry that the structure's symmetry forbids. Where it makes a site's atoms differ, the largest is given. An NQR line leaves out the hyperfine field of that order, which would split it.", "The remaining notes are on the crystal's structure and ground state.", "Nearly all the compounds of Fr from which the hull is built are copies of like elements' compounds, so a missing competing phase is likelier than usual.", "A partly filled 5f shell has several states in r²SCAN, and a calculation can end in one that is up to 0.1 eV per atom above the lowest, with another gap and another ranking of the magnetic orders.", "The ground state's moments on uranium are the spins alone, without the orbital moments that spin–orbit coupling brings. The real moments on uranium, and their order, may be quite different, or they may vanish.", "r²SCAN can give a metal moments that are too large, or that the real one lacks, and can choose the wrong order."], "caution": "Some of these results are doubtful; see the notes after them.", "structure": {"cell": {"a": 7.379, "c": 19.05}, "sites": [["Fr", "6c", 0, 0, 0.3789], ["U", "3a", 0, 0, 0], ["Te", "9d", 0.5, 0, 0.5], ["O", "18h", 0.1291, 0.8709, 0.1843], ["O", "18h", 0.1349, 0.8651, 0.9327]], "relaxed_in": "r²SCAN", "starting_structure": "a guess, made by putting other elements into another crystal's structure, with its cell estimated from like compounds, by learned potentials and a fit to DFT's volumes"}, "values": {"sites": {"Fr": {"Vzz_1e21_V_per_m2": -4.95, "asymmetry": 0.0}, "U": {"Vzz_1e21_V_per_m2": null}, "Te": {"Vzz_1e21_V_per_m2": -10.8, "asymmetry": 0.59}, "O1": {"Vzz_1e21_V_per_m2": 15.9, "asymmetry": 0.39, "Vzz_axis": "at right angles to c", "isotope": "17O", "quadrupole_coupling_size_MHz": 9.82, "highest_NQR_line_MHz": 2.87}, "O2": {"Vzz_1e21_V_per_m2": 11.2, "asymmetry": 0.04, "Vzz_axis": "towards a neighbouring Te", "isotope": "17O", "quadrupole_coupling_size_MHz": 6.93, "highest_NQR_line_MHz": 2.08}}}, "ground_state": {"method": "r²SCAN", "program": "dft", "energy_above_hull_meV_per_atom": 0, "magnetic_order": "antiferromagnetic", "kind_of_order_is_decided_in_this_method": false}, "notes_on_the_results": {"notes": ["In 10²¹ V/m², Vzz comes out as −38.6 (asymmetry 0.00) at U. That isn't given as a value, since the f shell may be partly filled, and this calculation can't be relied on for which of its orbitals are filled.", "By Löwdin's projections, O1's p orbital along the axis of Vzz holds 1.42 electrons, and the two across it 1.84 each on average; O2's p orbital along the axis of Vzz holds 1.45 electrons, and the two across it 1.75 each on average. These counts move charge from anions to cations, so they compare only between sites with like neighbours, and to about 0.03 electron. In our tests such counts followed large changes of a gradient, but not always those of about 10%.", "At Fr and Te, a coarser mesh of k-points may change the gradient by up to a quarter, or by 0.04 × 10²¹ V/m² where it is small.", "The remaining notes are on the crystal's structure and ground state.", "The magnetic order is undecided, since the lowest states are too close to rank with confidence.", "The ground state's Fermi level lies about 0.7 eV above a gap of about 1.7 eV, with 4 electrons between them for every 36 atoms. r²SCAN puts the filled 5f levels of uranium too high and the empty ones too low, which can close a gap. Such salts are usually insulators, so the real crystal may well have a gap."]}, "run_times": {"this_property": ["r²SCAN single point with electric field gradients, 2 runs (36 atoms, spin-polarised): 31 s (98 k-points) and 1.7 min (192 k-points) on 16 vCPUs.", "r²SCAN single point (36 atoms, 200 k-points, spin-polarised): 2.9 min on 16 vCPUs (Intel Xeon).", "Together these used 81 vCPU-minutes."]}}